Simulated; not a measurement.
{"material": "amorphous Si₈₄Ba₆B₅Y₅ oxynitride with 22% N", "nominal_atomic_percent": {"B": 1.85, "Ba": 2.22, "N": 13.86, "O": 49.14, "Si": 31.08, "Y": 1.85}, "how_its_cells_were_made": "The learned potential PET-MAD-S 1.6 cooled 6 melts of about 99 atoms (starting temperature 4300 to 4500 K) at 120 K/ps, with its pressure corrected to DFT's, to 45% of their starting temperature, and then to 300 K in a few ps. VASP, in r²SCAN+rVV10 without spin, then relaxed each glass's atoms and volume at 0 K. Springs kept the hot anions from pairing. So fast a quench leaves more disorder than a real glass has, and the composition may really crystallise or unmix.", "caution": "Some of these results are doubtful; see the notes after them.", "cells": 6, "density": {"method": "The volume that VASP's r²SCAN+rVV10 gave after the learned potential's quench.", "known_error": "It was 4% from the measured density (root mean square) in 45 oxide glasses and dense films.", "g_per_cm3": 2.72}, "thermal_conductivity": {"method": "Calculated by the harmonic theory of Allen and Feldman, in r²SCAN+rVV10 without spin, by our plane-wave PAW DFT code. That relaxed each cell's atoms again at its volume, to 0.003 eV/Å, and found its force constants by perturbation theory, at 500 eV and Γ. They were interpolated to 4×4×4 wavevectors, with the long-ranged forces of the Born charges. A mode's diffusivity sums its couplings to the others by the heat flux, and we gave that sum's delta function a Gaussian's standard deviation of 1.5 to 1.7 meV, which is four spacings of the lower half of the modes. The modes have Bose–Einstein statistics, and the structure is frozen at every temperature. Anharmonicity, the long free paths of sound waves, any electrons' heat and a film's interfaces are left out.", "known_error": "It usually reads low, and it failed its check on films. For about 55 bulk oxide glasses at room temperature, it gave a median 0.8 of the measured value, and 0.65 to 1.1 for eight in ten. About a quarter of those were measured as diffusivities, which we multiplied by our own heat capacities. For 19 oxide and nitride films the median was 0.8 too, but that range was 0.5 to 1.6, and it predicted the changes between one laboratory's films no better than assuming none. In–Zn and In–Ga–Zn oxides read 0.45 to 0.75, and no oxide of Hf or Zr could be checked. Other temperatures are nearly unchecked, and the cold values can be much lower still, as Si₃N₄'s was at 100 K.", "numerical_tests": "In tests on three to fourteen oxide cells each, other k-points, a higher cutoff or HSE06 moved the value at 300 K by under 2%. Twice the atoms moved Al₂O₃'s by 2%, and SiO₂'s by −1 ± 8%. VASP's force constants, with our own sum, agreed within 3% in two cells.", "at_300_k_w_per_m_k": 0.791, "its_standard_error_over_the_cells": 0.03, "by_cell_at_300_k_w_per_m_k": {"1": 0.778, "2": 0.734, "3": 0.836, "4": 0.894, "5": 0.747, "6": 0.755}, "thermal_diffusivity_at_300_k_mm2_per_s": 0.457, "by_temperature_w_per_m_k": {"100 K": 0.375, "150 K": 0.531, "200 K": 0.644, "250 K": 0.727, "300 K": 0.791, "400 K": 0.879, "500 K": 0.935, "600 K": 0.972}}, "minimum_thermal_conductivity": {"method": "Cahill and Pohl's formula, for comparison, with the speeds of sound from Voigt's averages of VASP's r²SCAN+rVV10 elastic constants. For those a learned potential proposed how the ions follow a strain.", "known_error": "For about 75 oxides and nitrides, the value at 300 K was a median 1.0 times the measured one, and 0.7 to 1.6 for eight in ten. Such cells' Young's moduli average about a fifth under the measured ones, so the speeds are probably a tenth low.", "longitudinal_and_transverse_speeds_km_per_s": [5.91, 3.46], "at_300_k_w_per_m_k": 1.0, "at_high_temperature_w_per_m_k": 1.2}, "thermodynamics": {"method": "Our harmonic sums over the same r²SCAN+rVV10 modes of our DFT code, at constant volume.", "known_error": "They weren't checked against measurements. They leave out anharmonicity, expansion, the glass transition and the configurational entropy.", "heat_capacity_j_per_g_k": {"100 K": 0.228, "150 K": 0.356, "200 K": 0.466, "250 K": 0.559, "300 K": 0.637, "400 K": 0.757, "500 K": 0.838, "600 K": 0.894}, "vibrational_entropy_at_300_k_j_per_k_and_mole_of_atoms": 14.3, "zero_point_energy_mev_per_atom": 103.0}, "vibrations": {"method": "Our sums over the same harmonic r²SCAN+rVV10 modes and Allen–Feldman diffusivities of our DFT code, with the cells pooled. A participation ratio is 1 where all atoms share a mode's energy equally.", "known_error": "They weren't checked against measurements. In four cells of various glasses, VASP's wavenumbers agreed within about 5 cm⁻¹ (root mean square). So small a cell describes the lowest band poorly, and overstates a localised mode's participation ratio.", "columns": ["per cent of the modes", "their mean diffusivity in mm²/s", "per cent of the conductivity at 300 K", "their mean participation ratio at Γ", "per cent of the infrared intensity at Γ, by the Born charges of every cell"], "by_wavenumber_per_cm": {"0 to 100": [6.5, 0.72, 16.9, 0.19, 0.3], "100 to 200": [11.5, 0.635, 25.6, 0.4, 0.9], "200 to 300": [11.6, 0.526, 19.8, 0.44, 1.4], "300 to 400": [12.7, 0.429, 15.8, 0.46, 4.4], "400 to 500": [11.2, 0.343, 9.7, 0.45, 7.6], "500 to 600": [6.4, 0.262, 3.6, 0.34, 3.7], "600 to 700": [5.8, 0.288, 2.9, 0.31, 3.2], "700 to 800": [7.3, 0.233, 2.3, 0.3, 7.1], "800 to 900": [5.8, 0.147, 0.9, 0.2, 11.7], "900 to 1000": [6.1, 0.148, 0.7, 0.15, 20.5], "1000 to 1100": [7.1, 0.221, 1.0, 0.19, 21.4], "1100 to 1200": [5.3, 0.252, 0.6, 0.16, 10.5], "1200 to 1300": [2.0, 0.123, 0.1, 0.06, 3.6], "1300 to 1400": [0.4, 0.046, 0.0, 0.03, 1.1], "1400 to 1500": [0.4, 0.047, 0.0, 0.02, 2.2], "1900 to 2000": [0.1, 0.066, 0.0, 0.02, 0.5]}}, "dielectric_response": {"method": "Perturbation theory in r²SCAN+rVV10 by our DFT code, on a shifted 2×2×2 mesh, with the ions' part from the harmonic modes at Γ. One soft mode can dominate that part in a cell, so these are medians over every cell.", "known_error": "These weren't themselves checked against measurements. In 356 oxide cells both constants were a median 2% above those of a method in VASP, whose static constant erred by about 25% against measured oxides. That one was 1.6 to 1.8 times too high for five of nine films with much La or Zr, and only 0.4 to 0.6 of the four highest measured constants, those of Nb₂O₅, SrTa₂O₆, LaLuO₃ and a bismuth borate.", "electronic_dielectric_constant": 2.6, "static_dielectric_constant": 5.7, "mean_born_charges_e": {"B": 2.16, "Ba": 2.6, "N": -2.03, "O": -1.75, "Si": 3.13, "Y": 3.49}}, "notes_on_the_results": {"caution": ["In these cells, as last relaxed in r²SCAN+rVV10 by our DFT code, boron has only two neighbours within 2 Å at 1 of 11 sites. The learned potential's fast quench often leaves such atoms, which a real glass needn't have. In r²SCAN+rVV10, cells with them typically have a harmonic mode at 1,800 to 2,100 cm⁻¹, which cells without them lack."]}, "run_times": ["r²SCAN+rVV10 relaxation, perturbation theory with a field and Allen–Feldman sums in our DFT code, 6 runs (95 to 100 atoms): 404 to 862 s each on 16 vCPUs (AMD EPYC, Intel Xeon)."]}